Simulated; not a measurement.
{"formula": "BaLa2Zn3", "space_group": "P4/mmm", "property": "Bader charges", "method": {"name": "r²SCAN, with Bader's analysis of the density", "program": "our DFT code", "known_error": "In our tests on over 100 crystals, our DFT code's and VASP's mean charges of an element differed by 0.01 e in the median, and by about 0.3 e at most, in perchlorates, where our DFT code's match a calculation with all the electrons."}, "notes": ["A Bader charge is not an oxidation state: in a salt it's usually smaller, and in an alloy it also counts how the atoms share the space.", "Our own script averages the atoms' charges, and gives any maximum of the density on a bond between two like atoms of a non-metal or metalloid to those atoms.", "Electrons between the atoms, as in an electride, count as an atom's unless the density has a maximum there."], "structure": {"cell": {"a": 3.847, "c": 11.596}, "sites": [["Ba", "1a", 0, 0, 0], ["La", "2g", 0, 0, 0.3439], ["Zn", "1d", 0.5, 0.5, 0.5], ["Zn", "2h", 0.5, 0.5, 0.1962]], "relaxed_in": "r²SCAN", "starting_structure": "a calculated one from the Alexandria database"}, "values": {"mean_charges_e": {"Ba": 1.04, "La": 1.13, "Zn": -1.1}, "mean_basin_volumes_Å3": {"Ba": 30.2, "La": 26.1, "Zn": 29.8}}, "ground_state": {"method": "r²SCAN", "program": "our DFT code", "energy_above_hull_meV_per_atom": 39, "magnetic_order": "none"}, "run_times": {"this_property": ["Our DFT code, r²SCAN single point with Bader charges (6 atoms, 486 k-points): 16 s on 4 vCPUs (AMD EPYC)."]}}